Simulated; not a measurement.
{"title": "P in place of C, by its depth in H-covered diamond(110)", "sort": "surface segregation", "process": "epitaxy on diamond from the vapour, or its doping, pretreatment or contamination", "equation": "P (deep) + C (shallow) → P (shallow) + C (deep)", "surface": "H-covered diamond(110): unreconstructed. Each dangling bond bears H.", "series": [{"series": "surface segregation, as the crystal changes (dopant: P; face: (110); cover: H)", "what_changes": "the crystal", "here": "diamond"}, {"series": "surface segregation, as the face changes (dopant: P; crystal: diamond; cover: H)", "what_changes": "the face", "here": "(110)"}, {"series": "surface segregation, as the dopant changes (crystal: diamond; face: (110); cover: H)", "what_changes": "the dopant", "here": "P"}], "method": {"slab": "The slab has 8 atomic layers, and was built at the bulk's r²SCAN+rVV10 lattice constants. Its lowest layer is held, as is the underside's ending of H. The top's reconstruction and cover were chosen, and weren't tested against others. The dopant was relaxed from the lattice's sites. No other form, such as an interstitial, was searched for. For this record DFT relaxed all but the 48 held atoms of the slab's 240 (PC₁₉₁H₄₈), in a periodic cell of 10.06 by 10.67 Å at 90° (1.07 nm²) that is 22.5 Å high.", "dft": "Plane-wave PAW DFT in our DFT code, with a cutoff of 510 eV (around which the plane waves fade out), a 2×2 mesh of k-points shifted from Γ by 0.5 and 0.5 of a step, Gaussian smearing of 0.02 eV and a dipole correction. Each gas is one molecule in a box, at the same cutoff. Structures were converged on r²SCAN+rVV10's own forces, to 0.03 eV/Å unless a doubt says otherwise, by our optimiser, in which a learned potential only chooses the next point. Each energy is then a single point with a search for lower electronic states, magnetic ones included. The values in HSE06-D3(BJ), rev-vdW-DF2, RPBE and ωB97M-V are such single points on r²SCAN+rVV10's structures, and not those methods' own minima or saddles. RPBE has no dispersion term, so can put a state that dispersion binds, as it does a large adsorbed molecule, far too high. The values on a finer k-mesh are single points on the same structures.", "search": "Each slab was relaxed by DFT from the built lattice, with no search for rebuilt forms, so a lower form may exist.", "warnings": "The optimiser's points go through the program's interface for dynamics, which can warn of a trajectory's energy whenever the search jumps to an unrelated structure. A real change of electronic state at a given structure shows against its single point, and is then listed as a doubt."}, "known_errors": ["This sort of step missed our check against measurements. Against 6 measured segregation enthalpies on Si(001) and Ge(001), r²SCAN+rVV10 was off by 0.29 eV on average (53% of their mean size), and too low in 4. On the same structures the error was 0.30 eV (53%) in HSE06-D3(BJ), 0.26 eV (47%) in rev-vdW-DF2, 0.28 eV (51%) in RPBE. Of 9 differences over 0.3 eV between those cases, r²SCAN+rVV10 had the right sign in 8, and was off by 0.39 eV (72%) on average. The references are all one laboratory's, from growth that may not have reached equilibrium, and no compound was checked.", "On our structures, mostly of non-metals, VASP's single points repeated 133 of r²SCAN+rVV10's barriers to 0.008 eV on average (1% of their mean size), and 159 reaction energies to 0.012 eV (1%). A finer k-mesh moved such values by under 0.01 eV on average (under 1%), and by 0.17 eV at most.", "Segregation energies can depend more on the k-mesh than that average, where the dopant gives a carrier. A dopant can also give its carrier to the surface's own states, and its energy then needn't have levelled off by the deep reference's layer.", "Energies are electronic ones, extrapolated to no smearing, with no zero-point, thermal or entropy terms and no spin–orbit coupling. They hold for this slab and coverage, and the slab's size wasn't varied for this case."], "doubts": ["Some of these results are doubtful; see the notes after them."], "values": [{"quantity": "segregation energy to the top atomic layer"}, {"quantity": "segregation energy to the second atomic layer"}, {"quantity": "segregation energy to the third atomic layer"}, {"quantity": "segregation energy to the fourth atomic layer"}, {"quantity": "segregation energy to the top atomic layer, with that site's H gone to the gas as ½ H₂"}], "notes": ["HSE06-D3(BJ)'s values are less sure, since the program warned of the state “P in the second atomic layer”, the state “P in the third atomic layer”, the state “P in the fourth atomic layer” and the state “P in the fifth atomic layer” (density in vacuum, gap may close, unstable filling).", "In HSE06-D3(BJ) the total moment of the state “P in the fourth atomic layer” doesn't fit the number of electrons, since levels are partly filled over the k-points. A state with a gap may lie lower in that method.", "rev-vdW-DF2's values are less sure, since the program warned of the state “P in the second atomic layer”, the state “P in the third atomic layer”, the state “P in the fourth atomic layer” and the state “P in the fifth atomic layer” (density in vacuum).", "RPBE's values are less sure, since the program warned of the state “P in the second atomic layer”, the state “P in the third atomic layer”, the state “P in the fourth atomic layer” and the state “P in the fifth atomic layer” (density in vacuum).", "r²SCAN+rVV10 on a finer k-mesh's values are less sure, since the program warned of the state “P in the second atomic layer”, the state “P in the third atomic layer”, the state “P in the fourth atomic layer” and the state “P in the fifth atomic layer” (density in vacuum)."], "states": {"about": "All of these are r²SCAN+rVV10's, unless a key names another method. An atom's number is its place in the cell, and a bonded neighbour is any atom within about 1.3 times the sum of the covalent radii, which at a saddle can be a mere contact. Atoms' moments are Hirshfeld's. A slab's gap and edges are those of the whole thin slab at its k-points, surface states and underside included, so they aren't the material's own. Those points omit Γ, so they can overstate even the slab's gap, and serve only to compare states. Where a molecule has no bound empty level, its LUMO is a state of its box. The dipole is the whole cell's, and is positive where its positive end is on top.", "each": [{"state": "P in the top atomic layer", "formula": "PC₁₉₁H₄₈", "forms_relaxed_by_dft": 1, "bonded_neighbours_Å": {"P11": "H239 1.57, C7 1.76, C6 1.76, C35 1.93"}, "bader_charges_e": {"P11": 1.87}, "moments_muB": {"cell": 1.0, "P11": 0.36, "H239": 0.24, "C35": 0.14}, "gap_eV": {"r²SCAN+rVV10": 1.48, "HSE06-D3(BJ)": 2.05}, "band_edges_from_the_vacuum_eV": {"r²SCAN+rVV10": {"highest_filled": -3.03, "lowest_empty": -1.55}, "HSE06-D3(BJ)": {"highest_filled": -3.32, "lowest_empty": -1.27}}, "dipole_e_Å": -0.28, "positions_Å": "C6 3.64 2.60 15.72; C7 6.42 2.60 15.72; P11 5.03 3.60 16.13; C35 5.03 4.49 14.41; H239 5.03 3.28 17.66"}, {"state": "P in the second atomic layer", "formula": "PC₁₉₁H₄₈", "forms_relaxed_by_dft": 1, "bonded_neighbours_Å": {"P35": "C39 1.70, C38 1.70, C59 1.73, C11 1.73"}, "bader_charges_e": {"P35": 3.13}, "moments_muB": {"cell": 1.0}, "gap_eV": {"r²SCAN+rVV10": 0.09, "HSE06-D3(BJ)": 0.02}, "dipole_e_Å": -0.51, "positions_Å": "C11 5.03 3.38 15.91; P35 5.03 4.43 14.54; C38 3.65 5.42 14.46; C39 6.41 5.42 14.46; C59 5.03 3.48 13.09"}, {"state": "P in the third atomic layer", "formula": "PC₁₉₁H₄₈", "forms_relaxed_by_dft": 1, "bonded_neighbours_Å": {"P59": "C54 1.69, C55 1.69, C83 1.70, C35 1.71"}, "bader_charges_e": {"P59": 3.2}, "moments_muB": {"cell": 1.0}, "gap_eV": {"r²SCAN+rVV10": 0.08, "HSE06-D3(BJ)": 0.07}, "dipole_e_Å": -0.29, "positions_Å": "C35 5.03 4.54 14.60; C54 3.65 2.58 13.18; C55 6.41 2.58 13.18; P59 5.03 3.56 13.20; C83 5.03 4.53 11.80"}, {"state": "P in the fourth atomic layer", "formula": "PC₁₉₁H₄₈", "forms_relaxed_by_dft": 1, "bonded_neighbours_Å": {"P83": "C87 1.69, C86 1.69, C59 1.70, C107 1.70"}, "bader_charges_e": {"P83": 3.22}, "moments_muB": {"cell": 1.0}, "gap_eV": {"r²SCAN+rVV10": 0.08, "HSE06-D3(BJ)": 0.01}, "dipole_e_Å": -0.13, "positions_Å": "C59 5.03 3.47 13.31; P83 5.03 4.45 11.92; C86 3.65 5.43 11.92; C87 6.41 5.43 11.92; C107 5.03 3.47 10.53"}, {"state": "P in the fifth atomic layer", "formula": "PC₁₉₁H₄₈", "forms_relaxed_by_dft": 1, "bonded_neighbours_Å": {"P107": "C103 1.69, C102 1.69, C131 1.69, C83 1.69"}, "bader_charges_e": {"P107": 3.23}, "moments_muB": {"cell": 1.0}, "gap_eV": {"r²SCAN+rVV10": 0.08, "HSE06-D3(BJ)": 0.07}, "dipole_e_Å": 0.04, "positions_Å": "C83 5.03 4.53 12.05; C102 3.65 2.58 10.66; C103 6.41 2.58 10.66; P107 5.03 3.56 10.66; C131 5.03 4.53 9.28"}, {"state": "P in the top atomic layer, without that site's H", "formula": "PC₁₉₁H₄₇", "forms_relaxed_by_dft": 1, "bonded_neighbours_Å": {"P11": "C6 1.77, C7 1.77, C35 1.86"}, "bader_charges_e": {"P11": 1.67}, "gap_eV": {"r²SCAN+rVV10": 3.01, "HSE06-D3(BJ)": 3.44}, "band_edges_from_the_vacuum_eV": {"r²SCAN+rVV10": {"highest_filled": -3.72, "lowest_empty": -0.71}, "HSE06-D3(BJ)": {"highest_filled": -4.17, "lowest_empty": -0.74}}, "dipole_e_Å": -0.15, "positions_Å": "C6 3.65 2.60 15.71; C7 6.41 2.60 15.71; P11 5.03 3.65 16.09; C35 5.03 4.49 14.43"}, {"state": "H₂ in the gas", "formula": "H₂", "bonded_neighbours_Å": {"H1": "H2 0.74"}, "bader_charges_e": {"H1": 0.0}, "homo_lumo_gap_eV": {"r²SCAN+rVV10": 10.91, "HSE06-D3(BJ)": 11.48}}]}, "notes_on_the_results": {"doubts": ["In at least one state a carrier lies partly on the slab's held underside, so the energies may differ from a thick crystal's.", "The program warned of the electronic state or energy of the state “P in the second atomic layer” (density in vacuum).", "The program warned of the electronic state or energy of the state “P in the third atomic layer” (density in vacuum).", "The program warned of the electronic state or energy of the state “P in the fourth atomic layer” (density in vacuum).", "The program warned of the electronic state or energy of the state “P in the fifth atomic layer” (density in vacuum)."]}, "run_times": ["r²SCAN+rVV10 relaxation in our DFT code, with the learned potential PET-MAD choosing the steps, 6 runs (239 to 240 atoms): 200 to 717 s each on 16 vCPUs (AMD EPYC, Intel Xeon).", "r²SCAN+rVV10 single point in our DFT code, with a search for lower electronic states, 7 runs (239 to 240 atoms): 191 to 374 s each on 16 vCPUs (AMD EPYC, Intel Xeon).", "r²SCAN+rVV10 relaxation of a molecule in our DFT code, with the learned potential PET-MAD choosing the steps (2 atoms): 15 s on 8 vCPUs (AMD EPYC).", "r²SCAN+rVV10 single point of a molecule in our DFT code, with a search for lower electronic states, 2 runs (2 atoms): 18 to 20 s each on 8 vCPUs (AMD EPYC).", "rev-vdW-DF2 single point in our DFT code, with a search for lower electronic states, 6 runs (239 to 240 atoms): 84 to 855 s each on 16 vCPUs (AMD EPYC, AMD EPYC 9755, Intel Xeon, Intel Xeon 6975P-C).", "RPBE single point in our DFT code, with a search for lower electronic states, 6 runs (239 to 240 atoms): 65 to 628 s each on 16 vCPUs (AMD EPYC, AMD EPYC 9755, Intel Xeon 6975P-C, Intel Xeon Platinum 8488C).", "HSE06-D3(BJ) single point in our DFT code, with a search for lower electronic states, 6 runs (239 to 240 atoms): 20 to 62 s each on one H100.", "ωB97M-V single point in our DFT code, with a search for lower electronic states, 2 runs (239 to 240 atoms): 47 to 55 s each on one H100.", "r²SCAN+rVV10 single point in our DFT code, with a search for lower electronic states, 5 runs (240 atoms): 228 to 699 s each on 32 vCPUs (AMD EPYC).", "rev-vdW-DF2 single point of a molecule in our DFT code, with a search for lower electronic states (2 atoms): 9 s on 8 vCPUs (AMD EPYC).", "RPBE single point of a molecule in our DFT code, with a search for lower electronic states (2 atoms): 6 s on 8 vCPUs (AMD EPYC).", "HSE06-D3(BJ) single point of a molecule in our DFT code, with a search for lower electronic states (2 atoms): 9 s on 8 vCPUs (AMD EPYC).", "ωB97M-V single point of a molecule in our DFT code, with a search for lower electronic states (2 atoms): 22 s on 8 vCPUs (AMD EPYC)."]}